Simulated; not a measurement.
{"formula": "BaIn4Sn2", "space_group": "Cmmm", "property": "orbital make-up of the electronic states", "method": {"name": "r²SCAN, with Löwdin's projections of the states", "program": "our DFT code", "known_error": "In our tests on 61 crystals, our DFT code and VASP agreed within 0.05 eV on a centre and 1 point on a share nine times in ten, but another choice of orbitals often changes a share by 10 to 60% of itself, and typically moves a centre by 0.1 eV, or by 0.3 for an early metal's d and 0.7 for a metal's p."}, "notes": ["Our DFT code projects the states on free atoms' orbitals, made orthogonal by Löwdin's method, and our own script averages over energy, so counts and shares are approximate.", "A shell's centre is the mean energy of the middle 80% of its filled states, over all its element's atoms, and its marks are the means around their 10% and 90% points. Its count includes its share of the bonds, so a formally empty shell has one too.", "Energies are from the Fermi level, and states are counted down to −17 eV. A shell may have gaps between its marks, so its centre is a mean and needn't be a level. Weight in a distant band can pull a mark far out, and the centre too.", "Densities of states are of both spins, and are converged to about 5%, except beside narrow peaks and in dips. Those at the Fermi level are averaged over about 0.1 eV, so beside a steep edge they take in its tail.", "The rest of the states lies in shells that aren't named, such as most elements' outer s, or in no orbital, as between the atoms. Most metals' empty p shells aren't projected on, so their neighbours' counts and shares take in part of that weight.", "The empty d shell of Ba is projected on for the shares, and not for the counts.", "The d shell of Ba is wide enough to take in part of the neighbours' states, so its weight at the Fermi level can be too high.", "These states are calculated without spin–orbit coupling, which would split Ba 5p, In 5p and Sn 5p.", "The remaining notes are on the crystal's structure and ground state.", "r²SCAN puts grey tin, the reference for Sn, about 0.1 eV per atom too far below white tin, the metal (against the real difference in Mehl et al., arXiv:2010.07168). So a metal's formation energy can be about 0.1 eV too high for each Sn atom, as our fit to measured intermetallics also finds, with a wide scatter. That changes its energy above the hull only where elemental Sn is a competing phase."], "values": {"filled_shells": {"Ba 5p": {"electrons_per_atom": 6.0, "centre_eV": -14.59, "lower_mark_eV": -14.7, "upper_mark_eV": -14.5}, "In 5s": {"electrons_per_atom": 1.3, "centre_eV": -4.84, "lower_mark_eV": -8.7, "upper_mark_eV": -0.9}, "In 5p": {"electrons_per_atom": 1.8, "centre_eV": -3.54, "lower_mark_eV": -8.3, "upper_mark_eV": -0.6}, "Sn 5s": {"electrons_per_atom": 1.5, "centre_eV": -7.2, "lower_mark_eV": -9.3, "upper_mark_eV": -2.5}, "Sn 5p": {"electrons_per_atom": 2.9, "centre_eV": -2.72, "lower_mark_eV": -6.6, "upper_mark_eV": -0.6}}, "states_at_the_fermi_level_per_eV_per_atom": 0.45, "mean_states_per_eV_per_atom_in_ranges_from_the_fermi_level": {"−1.5 to 0 eV": 0.44, "−0.3 to 0 eV": 0.46, "0 to 0.3 eV": 0.39, "0 to 1.5 eV": 0.52}, "shares_at_the_fermi_level_percent": {"In 5p": 36, "Sn 5p": 22, "In 5s": 19, "Ba 5d": 14, "Sn 5s": 4, "the rest": 4}, "states_at_the_fermi_level_per_eV_per_atom_of_its_element": {"Ba 5d": 0.46, "In 5s": 0.15, "In 5p": 0.29, "Sn 5s": 0.066, "Sn 5p": 0.35}}, "structure": {"cell": {"a": 5.254, "b": 16.924, "c": 4.821}, "sites": [["Ba", "2a", 0, 0, 0], ["In", "4i", 0, 0.3006, 0], ["In", "4j", 0, 0.1826, 0.5], ["Sn", "4j", 0, 0.4144, 0.5]], "relaxed_in": "r²SCAN", "starting_structure": "a calculated one from the Alexandria database"}, "ground_state": {"method": "r²SCAN", "program": "our DFT code", "energy_above_hull_meV_per_atom": 100, "magnetic_order": "none"}, "notes_on_the_results": {"notes": ["Within 1.5 eV of the Fermi level the density of states, per eV and atom and averaged over about 0.1 eV, is highest (0.64) at +0.95 eV. Within 1.5 eV of the Fermi level it is lowest (0.36) at −1.05 eV.", "The remaining notes are on the crystal's structure and ground state.", "Another structure of this formula, one from Alexandria in space group P4_2/mnm, lies 15 meV per atom below the crystal."]}, "run_times": {"this_property": ["Our DFT code, r²SCAN single point with density of states, 2 runs (7 atoms, 392 k-points, 2,366-point k-mesh for the density of states): 26 to 33 s each on 16 vCPUs (AMD EPYC).", "Of these, the runs added for the analysis of the shells (methods run: r²SCAN) used 6.9 vCPU-minutes.", "Of these, the runs added for the analysis of the Fermi level (methods run: r²SCAN) used 8.8 vCPU-minutes.", "A calculation may also rest on runs that weren't added for it."]}}